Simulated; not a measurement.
{"material": "amorphous Hf₀.₇Ta₀.₃O₁.₃₁N₀.₅₆ on monolayer MoS₂", "family": "amorphous insulators on monolayer channels", "design": {"channel": "MoS2", "host": "Hf", "guest": "Ta", "share": 0.3, "nitrogen": 0.3}, "what": "one periodic stack of amorphous Hf₀.₇Ta₀.₃O₁.₃₁N₀.₅₆ and monolayer MoS₂, with two interfaces", "formula": "Hf28Mo12Ta12H8N24O54S24", "method": "A stack is periodic, with one perfect trigonal prismatic sheet of 12 formula units between the two faces of a film of the insulator. The film was melted and quenched alone by the learned potential PET-MAD, with every mass set to 25 u, and four hydrogens on each face, which extra anions balance (two H₂O in an oxide). Restraints kept it within 21 Å, the anions apart, and each hydrogen on an anion near its face. That potential, with D3's dispersion, laid the sheet on the film and set the stack's height. Then r²SCAN+rVV10 relaxed its atoms for up to about eight steps at Γ, and r²SCAN at one other k-point lined up the sheet and the film's middle by the potentials at their atoms. The insulator's edges are medians over 6 cells of the glass alone, which PET-MAD quenched and r²SCAN relaxed. They are from PBE0 with 1/ε∞ of exact exchange, in one snapshot of PET-MAD's zero-point and 300 K vibrations. The sheet is cut from the 2H crystal, as r²SCAN+rVV10 relaxes that. Its edges are the free sheet's in HSE06, each moved as spin–orbit coupling moves r²SCAN's. The code is our DFT code, but for the crystal, the spin–orbit shifts and the glass's ε∞, which are VASP's.", "check_against_measurements": {"summary": "This method failed its check, against 20 barriers for holes by photoemission on MoS₂ and WS₂ of one or more layers. A change of insulator was 1.31 eV off (root mean square), where 0.5 was allowed and predicting no change gives 1.28. The values were 1.0 eV off, and the worst, one each of TiO₂ and ZnO, 2.5 eV. Three changes of channel on silica were 0.95 eV off, against 0.57. Six conduction edges by internal photoemission were from 0.4 eV too low to 1.4 eV too high. These figures are from before hydrogen was tethered to the anions in the melt. The channel's gap, which the barrier for electrons subtracts, is unchecked, as are the density, the permittivity and the bonds.", "properties": {}}, "caveats": ["The barriers rest on the dipoles of the film's faces, which the potential and the assumed amount of hydrogen set, and the standard errors leave that out. The potential feels no long-range field, and nothing keeps a film unpolarised. So a stack's barriers are for the film's middle, between faces whose own can differ by 2 eV. An insulator that is grown on a sheet may meet it quite differently, and its screening of the sheet's gap isn't included.", "A stack has a gap if r²SCAN gives it over 0.3 eV at its one k-point. The others are averaged in, and the mean is unsound if they are the majority.", "By our own rule, a cell is partly crystallised if its cations' strongest Bragg peak is over half a perfect crystal's. Glassy ones have 0.15 to 0.4 of it, and some lie between.", "The hybrid's gaps of these glasses can miss those of real films by about 2 eV either way. Silica's is 9.9 eV against a measured 8.9 (Afanas'ev and Stesmans, 2000).", "The quick quench leaves defects in some films, such as molecules of water, or silicon with under four anions."], "against_photoemission": "This very pair wasn't compared. In the check's HfO₂ on multilayer MoS₂, the barrier for holes is 0.19 eV above the median of 2 series of measurements (whose values span 0.2 eV). Nitrogen moves the valence edge, and this design may miss by another amount.", "this_stack": {"electron_barrier_ev": 0.986, "hole_barrier_ev": 0.907, "r2scan_gap_at_one_k_point_ev": 2.14}, "mean_of_all_stacks": {"electron_barrier_ev": 1.289, "hole_barrier_ev": 0.604, "percent_with_a_gap": 100.0}, "partly_crystallised": false, "strongest_bragg_peak_of_the_cations": 0.204, "closest_pair_across_without_hydrogen": {"atoms": "S–O", "angstrom": 3.13}, "hydrogens_on_no_anion": 0, "oxygens_with_two_or_more_hydrogens": 0, "quench_ps": 13.8, "structure_from_learned_potential": {"lattice_angstrom": [[11.0, 0.0, 0.0], [-5.5, 9.526, 0.0], [0.0, 0.0, 27.308]], "sites_fractional": [["Mo", 0.1735, 0.6657, 0.0568], ["S", 0.8382, 0.3317, 0.0004], ["S", 0.8388, 0.3333, 0.1142], ["Mo", 0.3383, 0.999, 0.0577], ["S", 0.0057, 0.6662, 0.0002], ["S", 0.0071, 0.666, 0.1129], ["Mo", 0.172, 0.1659, 0.058], ["S", 0.8387, 0.8334, 0.0003], ["S", 0.8388, 0.8337, 0.1141], ["Mo", 0.338, 0.4991, 0.0575], ["S", 0.0062, 0.1656, 0.0011], ["S", 0.0047, 0.1662, 0.1145], ["Mo", 0.5049, 0.8327, 0.0573], ["S", 0.1721, 0.4984, 0.0002], ["S", 0.1719, 0.4995, 0.1141], ["Mo", 0.5048, 0.3326, 0.0579], ["S", 0.173, 0.0004, 0.0007], ["S", 0.1717, 0.999, 0.1146], ["Mo", 0.6717, 0.6661, 0.0573], ["S", 0.3384, 0.3326, 0.0013], ["S", 0.3386, 0.3336, 0.1147], ["Mo", 0.8388, 0.9998, 0.0574], ["S", 0.5048, 0.666, 0.0004], ["S", 0.505, 0.6664, 0.1143], ["Mo", 0.6714, 0.1657, 0.0577], ["S", 0.3394, 0.8337, 0.0003], ["S", 0.3386, 0.8322, 0.1141], ["Mo", 0.838, 0.4987, 0.057], ["S", 0.5045, 0.166, 0.0015], ["S", 0.5048, 0.1661, 0.1148], ["Mo", 0.0058, 0.8336, 0.0571], ["S", 0.6708, 0.4988, 0.0005], ["S", 0.6724, 0.5001, 0.1143], ["Mo", 0.0056, 0.3324, 0.0573], ["S", 0.6719, 0.9996, 0.0006], ["S", 0.6717, 0.999, 0.1144], ["O", 0.7832, 0.4907, 0.738], ["Hf", 0.436, 0.2303, 0.841], ["Hf", 0.0, 0.3475, 0.5267], ["O", 0.8724, 0.2851, 0.7799], ["O", 0.5323, 0.9335, 0.7226], ["O", 0.1869, 0.1141, 0.5657], ["O", 0.0338, 0.0413, 0.7973], ["O", 0.4097, 0.453, 0.593], ["O", 0.9443, 0.722, 0.545], ["O", 0.2078, 0.4661, 0.6873], ["Hf", 0.6405, 0.0503, 0.5152], ["O", 0.674, 0.74, 0.8098], ["Hf", 0.6321, 0.7105, 0.4587], ["O", 0.7053, 0.7175, 0.2927], ["O", 0.2355, 0.701, 0.4694], ["Hf", 0.6494, 0.5541, 0.7699], ["Hf", 0.6111, 0.3744, 0.4676], ["O", 0.5624, 0.8828, 0.5591], ["O", 0.5213, 0.4218, 0.708], ["Hf", 0.555, 0.7849, 0.7653], ["Hf", 0.2418, 0.922, 0.636], ["Hf", 0.8542, 0.8214, 0.6594], ["N", 0.6214, 0.5689, 0.5198], ["N", 0.0982, 0.5582, 0.5535], ["Ta", 0.8746, 0.0329, 0.4579], ["O", 0.9267, 0.0505, 0.5259], ["O", 0.2608, 0.2059, 0.6885], ["Hf", 0.8967, 0.7556, 0.2775], ["N", 0.9851, 0.2215, 0.884], ["Ta", 0.6339, 0.9409, 0.3791], ["Hf", 0.5347, 0.6549, 0.5706], ["Hf", 0.7045, 0.1258, 0.7436], ["N", 0.1598, 0.9507, 0.4913], ["O", 0.6564, 0.2469, 0.6892], ["O", 0.4567, 0.6668, 0.5025], ["O", 0.0224, 0.711, 0.4234], ["Ta", 0.2036, 0.961, 0.3135], ["Ta", 0.252, 0.3091, 0.5615], ["N", 0.6772, 0.4346, 0.6161], ["Hf", 0.3216, 0.8825, 0.4224], ["N", 0.8594, 0.8427, 0.457], ["O", 0.3816, 0.2796, 0.5091], ["Ta", 0.9107, 0.1755, 0.6235], ["Hf", 0.6442, 0.5813, 0.349], ["N", 0.406, 0.1216, 0.6071], ["Hf", 0.1953, 0.0644, 0.7509], ["O", 0.3033, 0.0311, 0.808], ["Hf", 0.3651, 0.0861, 0.5344], ["Hf", 0.256, 0.272, 0.4458], ["N", 0.0432, 0.9747, 0.2915], ["N", 0.5061, 0.0054, 0.3867], ["N", 0.6308, 0.9295, 0.3075], ["N", 0.0903, 0.3111, 0.5984], ["N", 0.108, 0.7649, 0.2981], ["N", 0.6882, 0.3164, 0.4075], ["O", 0.3977, 0.8034, 0.7999], ["Hf", 0.0118, 0.9333, 0.5493], ["Hf", 0.1666, 0.5584, 0.6256], ["O", 0.3927, 0.0946, 0.3023], ["N", 0.7694, 0.0041, 0.7841], ["Hf", 0.4633, 0.2347, 0.668], ["Hf", 0.3432, 0.7581, 0.5346], ["O", 0.2875, 0.4315, 0.4062], ["Ta", 0.057, 0.9181, 0.4335], ["N", 0.0169, 0.4631, 0.3638], ["Ta", 0.8523, 0.8742, 0.7723], ["O", 0.4553, 0.5765, 0.7592], ["O", 0.5508, 0.1209, 0.784], ["Hf", 0.3213, 0.3899, 0.7284], ["Hf", 0.5071, 0.2137, 0.3637], ["Ta", 0.7576, 0.5606, 0.559], ["O", 0.8219, 0.1056, 0.3902], ["N", 0.2112, 0.9618, 0.3841], ["O", 0.5844, 0.4216, 0.8209], ["O", 0.055, 0.8985, 0.6204], ["O", 0.8028, 0.1925, 0.5738], ["O", 0.1238, 0.3179, 0.7673], ["O", 0.4146, 0.2391, 0.4214], ["N", 0.8031, 0.4675, 0.508], ["O", 0.177, 0.8475, 0.7489], ["O", 0.8352, 0.1937, 0.48], ["Ta", 0.0217, 0.64, 0.355], ["Ta", 0.3856, 0.944, 0.7671], ["O", 0.6253, 0.5409, 0.4239], ["O", 0.8804, 0.1936, 0.691], ["O", 0.9995, 0.9158, 0.7169], ["N", 0.8432, 0.6136, 0.3385], ["O", 0.8772, 0.6815, 0.2124], ["O", 0.5296, 0.1758, 0.8883], ["Hf", 0.0264, 0.3968, 0.7282], ["N", 0.1791, 0.3441, 0.5037], ["O", 0.3063, 0.2534, 0.8839], ["O", 0.571, 0.1962, 0.5113], ["N", 0.6635, 0.9239, 0.459], ["O", 0.267, 0.8729, 0.5676], ["Ta", 0.9885, 0.6932, 0.741], ["O", 0.0566, 0.572, 0.7564], ["O", 0.3606, 0.6588, 0.5971], ["O", 0.889, 0.9994, 0.6219], ["Hf", 0.0139, 0.6183, 0.4952], ["N", 0.8814, 0.7141, 0.7897], ["N", 0.0644, 0.1022, 0.4265], ["O", 0.4261, 0.9483, 0.4923], ["O", 0.3205, 0.2562, 0.78], ["Hf", 0.961, 0.1771, 0.8125], ["O", 0.355, 0.0411, 0.7037], ["O", 0.2565, 0.7184, 0.3774], ["O", 0.1972, 0.7317, 0.6569], ["O", 0.5926, 0.7396, 0.3858], ["N", 0.7194, 0.7895, 0.7156], ["O", 0.9549, 0.4401, 0.6573], ["O", 0.7303, 0.721, 0.6002], ["N", 0.0147, 0.4472, 0.4597], ["O", 0.5348, 0.3853, 0.3305], ["Hf", 0.8635, 0.3091, 0.4104], ["Hf", 0.1884, 0.5378, 0.4147], ["Ta", 0.7849, 0.4424, 0.6702], ["O", 0.9012, 0.6628, 0.6735], ["H", 0.5802, 0.9615, 0.2844], ["H", 0.0242, 0.0554, 0.2886], ["H", 0.9439, 0.6741, 0.1917], ["H", 0.6605, 0.8666, 0.2898], ["H", 0.9307, 0.2483, 0.9072], ["H", 0.5649, 0.1299, 0.9084], ["H", 0.0764, 0.2395, 0.8998], ["H", 0.313, 0.25, 0.9189]]}, "structure_after_r2scan": {"lattice_angstrom": [[11.0, 0.0, 0.0], [-5.5, 9.526, 0.0], [0.0, 0.0, 27.308]], "sites_fractional": [["Mo", 0.1887, 0.6406, 0.0615], ["S", 0.8545, 0.307, 0.0046], ["S", 0.8552, 0.3078, 0.1189], ["Mo", 0.3545, 0.9737, 0.0622], ["S", 0.0214, 0.641, 0.0045], ["S", 0.0223, 0.6405, 0.1183], ["Mo", 0.1882, 0.1404, 0.0622], ["S", 0.8548, 0.8073, 0.0044], ["S", 0.8546, 0.8081, 0.1188], ["Mo", 0.3549, 0.4742, 0.0618], ["S", 0.0225, 0.1408, 0.0048], ["S", 0.0211, 0.1406, 0.119], ["Mo", 0.5216, 0.8074, 0.0618], ["S", 0.1885, 0.4738, 0.0043], ["S", 0.1883, 0.4742, 0.1189], ["Mo", 0.5221, 0.3075, 0.062], ["S", 0.1885, 0.9743, 0.0048], ["S", 0.1876, 0.9735, 0.1194], ["Mo", 0.6883, 0.6406, 0.0618], ["S", 0.355, 0.307, 0.0052], ["S", 0.3553, 0.3077, 0.1192], ["Mo", 0.8548, 0.9741, 0.0615], ["S", 0.5216, 0.6407, 0.0046], ["S", 0.5218, 0.6408, 0.119], ["Mo", 0.6883, 0.1405, 0.0621], ["S", 0.3552, 0.808, 0.0046], ["S", 0.3548, 0.8067, 0.119], ["Mo", 0.8544, 0.4739, 0.0616], ["S", 0.5213, 0.1401, 0.0053], ["S", 0.5217, 0.1406, 0.1193], ["Mo", 0.0214, 0.8077, 0.0618], ["S", 0.6878, 0.4737, 0.0044], ["S", 0.6883, 0.4742, 0.119], ["Mo", 0.0219, 0.3076, 0.0617], ["S", 0.688, 0.9743, 0.0045], ["S", 0.6884, 0.9737, 0.119], ["O", 0.7838, 0.5003, 0.7354], ["Hf", 0.4373, 0.2392, 0.8397], ["Hf", 0.9979, 0.3545, 0.5251], ["O", 0.8707, 0.2917, 0.7788], ["O", 0.5317, 0.9412, 0.7221], ["O", 0.1862, 0.1242, 0.5614], ["O", 0.0321, 0.0525, 0.7944], ["O", 0.4053, 0.4678, 0.5905], ["O", 0.9382, 0.7325, 0.5445], ["O", 0.2071, 0.472, 0.6865], ["Hf", 0.6357, 0.0589, 0.5139], ["O", 0.6786, 0.7481, 0.8083], ["Hf", 0.6233, 0.718, 0.4573], ["O", 0.696, 0.7196, 0.2884], ["O", 0.2266, 0.7109, 0.4686], ["Hf", 0.6506, 0.5612, 0.7689], ["Hf", 0.6051, 0.3855, 0.4688], ["O", 0.5622, 0.8924, 0.5581], ["O", 0.5197, 0.4291, 0.708], ["Hf", 0.5571, 0.7955, 0.7663], ["Hf", 0.2392, 0.9291, 0.6351], ["Hf", 0.8563, 0.8337, 0.6577], ["N", 0.6174, 0.584, 0.5197], ["N", 0.0986, 0.5661, 0.5528], ["Ta", 0.8684, 0.0437, 0.4554], ["O", 0.9244, 0.0614, 0.5232], ["O", 0.2601, 0.2151, 0.6887], ["Hf", 0.8858, 0.7552, 0.2742], ["N", 0.967, 0.2166, 0.8844], ["Ta", 0.6246, 0.9517, 0.3782], ["Hf", 0.5329, 0.6737, 0.5702], ["Hf", 0.703, 0.1345, 0.7425], ["N", 0.1583, 0.959, 0.4868], ["O", 0.6556, 0.2546, 0.6882], ["O", 0.4495, 0.6772, 0.5018], ["O", 0.001, 0.7077, 0.4276], ["Ta", 0.1922, 0.9612, 0.3072], ["Ta", 0.2523, 0.3207, 0.5585], ["N", 0.6707, 0.4412, 0.6158], ["Hf", 0.3101, 0.8925, 0.4224], ["N", 0.849, 0.8493, 0.4565], ["O", 0.3818, 0.291, 0.5045], ["Ta", 0.911, 0.1853, 0.6223], ["Hf", 0.6403, 0.596, 0.3478], ["N", 0.4008, 0.1299, 0.6059], ["Hf", 0.1967, 0.0733, 0.7501], ["O", 0.3038, 0.0409, 0.8074], ["Hf", 0.3613, 0.0947, 0.533], ["Hf", 0.247, 0.2768, 0.4422], ["N", 0.0339, 0.9757, 0.2838], ["N", 0.4966, 0.0141, 0.3871], ["N", 0.6196, 0.9375, 0.3064], ["N", 0.0912, 0.3184, 0.5967], ["N", 0.1014, 0.7668, 0.2916], ["N", 0.6808, 0.3287, 0.4081], ["O", 0.4037, 0.8177, 0.8013], ["Hf", 0.0101, 0.9456, 0.5474], ["Hf", 0.1654, 0.5651, 0.6249], ["O", 0.3843, 0.0979, 0.3037], ["N", 0.7675, 0.012, 0.7841], ["Hf", 0.4641, 0.2448, 0.6666], ["Hf", 0.334, 0.7644, 0.5334], ["O", 0.2699, 0.4321, 0.4021], ["Ta", 0.0426, 0.919, 0.4316], ["N", 0.0102, 0.485, 0.3646], ["Ta", 0.8519, 0.8827, 0.7708], ["O", 0.4596, 0.588, 0.7576], ["O", 0.5503, 0.1321, 0.7829], ["Hf", 0.3205, 0.399, 0.7287], ["Hf", 0.5063, 0.2275, 0.3609], ["Ta", 0.7509, 0.5725, 0.5593], ["O", 0.8135, 0.1176, 0.3883], ["N", 0.1689, 0.9246, 0.3772], ["O", 0.5879, 0.4302, 0.82], ["O", 0.056, 0.9099, 0.6183], ["O", 0.804, 0.2032, 0.5725], ["O", 0.1248, 0.3295, 0.7682], ["O", 0.3902, 0.2264, 0.4146], ["N", 0.793, 0.4758, 0.5088], ["O", 0.1797, 0.8555, 0.7494], ["O", 0.8292, 0.2016, 0.4782], ["Ta", 0.0275, 0.6697, 0.3554], ["Ta", 0.386, 0.9525, 0.7666], ["O", 0.6042, 0.5425, 0.4232], ["O", 0.88, 0.1985, 0.6905], ["O", 0.0027, 0.9187, 0.7157], ["N", 0.8456, 0.6416, 0.3408], ["O", 0.866, 0.6534, 0.2135], ["O", 0.5266, 0.1819, 0.8879], ["Hf", 0.0258, 0.4031, 0.7275], ["N", 0.1765, 0.3535, 0.501], ["O", 0.3078, 0.2628, 0.8827], ["O", 0.5663, 0.2046, 0.5103], ["N", 0.6562, 0.9324, 0.4571], ["O", 0.2615, 0.8831, 0.5663], ["Ta", 0.9904, 0.7032, 0.7373], ["O", 0.0556, 0.5793, 0.7535], ["O", 0.3591, 0.6757, 0.5977], ["O", 0.8936, 0.0103, 0.6184], ["Hf", 0.0041, 0.6246, 0.4953], ["N", 0.8834, 0.722, 0.7865], ["N", 0.0547, 0.1053, 0.4233], ["O", 0.4211, 0.9551, 0.4918], ["O", 0.3205, 0.2646, 0.7799], ["Hf", 0.9574, 0.1846, 0.8121], ["O", 0.3555, 0.0503, 0.7026], ["O", 0.2555, 0.73, 0.378], ["O", 0.1858, 0.7356, 0.6566], ["O", 0.5927, 0.7523, 0.3835], ["N", 0.7234, 0.8075, 0.7138], ["O", 0.952, 0.4414, 0.6553], ["O", 0.724, 0.7302, 0.6012], ["N", 0.0058, 0.454, 0.4596], ["O", 0.5396, 0.4004, 0.3281], ["Hf", 0.8565, 0.3225, 0.4085], ["Hf", 0.1792, 0.5461, 0.4139], ["Ta", 0.7844, 0.4503, 0.668], ["O", 0.8984, 0.6696, 0.6701], ["H", 0.5689, 0.9696, 0.2834], ["H", 0.0162, 0.0568, 0.2788], ["H", 0.9346, 0.6331, 0.1999], ["H", 0.6508, 0.8764, 0.2884], ["H", 0.9027, 0.2319, 0.907], ["H", 0.5492, 0.1301, 0.9105], ["H", 0.0516, 0.2295, 0.9037], ["H", 0.315, 0.2642, 0.9178]]}, "definitions": "The barrier for holes is the channel's valence edge less the insulator's, and that for electrons is the insulator's conduction edge less the channel's. By our own rule, the glass's valence edge passes over one filled level for every 20 anions, which in oxides usually puts it 0.2 to 0.7 eV under the highest, and with nitrogen can put it further. Its conduction edge passes over up to as many empty levels that are spread over fewer than ten atoms.", "run_times": ["r²SCAN and HSE06 on the channel in our DFT code, 2 runs (3 to 12 atoms): 8 to 30 s each on 16 vCPUs (AMD EPYC, Intel Xeon).", "melt, quench and vibrations of the glass with PET-MAD, 6 runs (106 atoms): 1,118 to 2,559 s each on 4 vCPUs (AMD EPYC, Intel Xeon).", "r²SCAN relaxation of the glass in our DFT code, 6 runs (106 atoms): 169 to 480 s each on 16 vCPUs (AMD EPYC).", "levels of the glass in our DFT code, once with HSE06 and twice with dielectric-dependent PBE0, 6 runs (106 atoms): 411 to 628 s each on 16 vCPUs (AMD EPYC).", "melt and quench of the film with PET-MAD, 16 runs (126 atoms): 1,849 to 2,715 s each on 4 vCPUs (AMD EPYC).", "relaxation of the sheet on the film with PET-MAD and D3, 16 runs (162 atoms): 341 to 681 s each on 4 vCPUs (AMD EPYC, Intel Xeon).", "r²SCAN+rVV10 relaxation of the stack in our DFT code, 16 runs (162 atoms): 91 to 191 s each on 16 vCPUs (AMD EPYC)."]}